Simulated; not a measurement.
{"material": "ZrO2 with Ca on 3.12% of the cation sites and compensating vacancies on 1.56% of the O sites, as a (001) film at -2% biaxial strain", "series": ["Fluorite oxides with 1 Ca on cation sites and 1 anion vacancy, in a cell of 32 formula units, as a (001) film at -2% strain: the host changes", "ZrO2 with 1 X on cation sites and 1 anion vacancy, in a cell of 32 formula units, as a (001) film at -2% strain: the element X changes", "ZrO2 with 1 Ca on cation sites and 1 anion vacancy, in a cell of 32 formula units, as a (001) film: the strain changes", "ZrO2 with n Ca on cation sites and n anion vacancies, in a cell of 32 formula units, as a (001) film at -2% strain: the number n changes"], "method": "Plane-wave PAW DFT in our DFT code, with static nuclei, in a neutral periodic cell of 32 formula units, Zr31CaO63. Structures were searched with the learned potential PET-MAD, which also proposed the steps, and relaxed on r²SCAN+rVV10's forces at the k-point (¼, ¼, ¼). Values in r²SCAN, PBEsol and LDA are each relaxed again in that functional, on its own lattice, and HSE06's are single points on the r²SCAN+rVV10 structures. Energies, gaps and charges are taken on four k-points that include Γ, after a search for lower electronic states, which also tries spin in the main method, and in the others if the gap is narrow. A gap is between the last filled and the first empty level there, a defect's included. The smooth cutoff is centred at 570 eV, or 510 eV in HSE06. The film is a bulk cell with no surfaces, whose plane is held at this strain from the same composition's stress-free polar phase (positive is tensile). It can stretch and shear out of that plane. The polar phase's long axis is a, its polar and spacer layers alternate along b, and its polar axis is c. Space groups are those of the pure oxides. Each phase was tested for a plateau by relaxing its atoms further, towards 0.001 eV/Å, and then its cell if they moved, and any fall of over 0.5 meV per formula unit was kept. The cations are in one fixed quasi-random arrangement. Coordinations are Hoppe's effective ones, with their weighted bond lengths. PET-MAD tried each compensating vacancy or guest anion on each site in turn, separately in each stress-free phase. The search for the tetragonal phase leans against forms in which Hf and Zr lose their eighth bond, and of two searches for a sevenfold phase, one that keeps it whole is preferred to one that half collapses. Each rival phase is clamped to the same plane, in the lowest of the orientations that fit it best. The polar phase has the film's named orientation, and is listed again in its own lowest one, which is the fair match for its rivals. Lattices are in the first one's axes. The orientations that are tried follow the pure phase's shape and symmetry, so with dopants or vacancies an untried one can lie lower. The other methods keep the main one's orientations, which needn't be their lowest, as the functionals differ in how far they favour a denser one. A phase that wasn't found may last in an orientation that fits less well. Two cells' levels are lined up by the mean electrostatic potential at their O atoms. There is no vibrational, surface or interface energy.", "known_errors": ["The checks against measurements give mean differences, for r²SCAN+rVV10 unless another method is named. Our marks were set beforehand. A value's is in brackets, and changes between compositions or stresses have to be within 50% of their size, with 80% going the right way.", "The polar phase's lattice constants, against measured ones of HfO2 with Ce, Y or Zr and of ZrO2: 0.6% off on 16 values (mark 1%). This met our marks.", "The HSE06 gap, against a film of Hf0.5Zr0.5O2: 6% too high on 1 value (mark 10%). This met our marks.", "The tetragonal phase's energy over the monoclinic's at 0 K, against the heats of that change in hot HfO2 and ZrO2: 28% too high on 2 values (mark 30%); the change is 98% off. This missed our marks.", "Whether the dopants with which one lab found a high remanent polarisation (Y, La, Sr, Ba, Nd, Sm and Er) favour polar over monoclinic HfO2, at 6.25%, more than those with a low one (Al, Ga, In, Mg, Co and Ni): 42 of 42 pairs go the right way. This met our marks. The order within either group wasn't tested.", "Which way HfO2's phases move with more Y, Sr, Ba, Mg or Ce, against experiment: 5 of 6 go the right way. This met our marks. The wrong one is Mg's.", "Other dopants weren't checked, nor the effects of vacancies or strain.", "VASP's r²SCAN+rVV10 differs by 6% on 23 energies (of 36 meV per formula unit on average).", "In undoped crystals, on 33 energies (of 47 meV per formula unit on average), the differences from the RPA are 6% for r²SCAN+rVV10, 33% for r²SCAN, 13% for PBEsol, 35% for LDA and 50% for HSE06.", "A doped cell's stress-free phases are searched twice, the second time harder. So a lower form may remain.", "Another quasi-random arrangement of the dopants changed 84 energies between phases by 24% on average, and 28 meV per formula unit at most."], "energy_over_the_polar_phase_meV_per_formula_unit": {"monoclinic (P2₁/c)": {"r²SCAN+rVV10": -17.9, "r²SCAN": -32.6, "PBEsol": -33.2, "LDA": -19.2, "HSE06": -40.8, "methods_agree_on_the_sign": "yes"}, "antipolar orthorhombic (Pbca)": {"r²SCAN+rVV10": -42.8, "r²SCAN": -38.3, "PBEsol": -38.7, "LDA": -42.4, "HSE06": -33.7, "methods_agree_on_the_sign": "yes"}, "tetragonal (P4₂/nmc)": {"r²SCAN+rVV10": 5.3, "r²SCAN": 11.8, "PBEsol": 4.0, "LDA": -17.6, "HSE06": 11.1, "methods_agree_on_the_sign": "no"}, "best-oriented polar": {"r²SCAN+rVV10": -24.6, "r²SCAN": -23.4, "PBEsol": -23.3, "LDA": -25.2, "HSE06": -21.6, "methods_agree_on_the_sign": "yes"}}, "lowest_of_these": {"r²SCAN+rVV10": "antipolar", "r²SCAN": "antipolar", "PBEsol": "antipolar", "LDA": "antipolar", "HSE06": "monoclinic"}, "changes": {"from": "ZrO2 with Ca on 3.12% of the cation sites and compensating vacancies on 1.56% of the O sites, as a (001) film at 0% biaxial strain", "the monoclinic (P2₁/c) phase's energy over that of the polar phase in the film's named orientation, in meV per formula unit": {"r²SCAN+rVV10": 6.2, "r²SCAN": 4.9, "PBEsol": 7.5, "LDA": 9.5, "HSE06": 6.9, "methods_agree_on_the_sign": "yes"}, "the antipolar orthorhombic (Pbca) phase's energy over that of the polar phase in the film's named orientation, in meV per formula unit": {"r²SCAN+rVV10": -32.2, "r²SCAN": -31.1, "PBEsol": -30.5, "LDA": -32.5, "HSE06": -29.1, "methods_agree_on_the_sign": "yes"}, "the tetragonal (P4₂/nmc) phase's energy over that of the polar phase in the film's named orientation, in meV per formula unit": {"r²SCAN+rVV10": -15.7, "r²SCAN": -12.5, "PBEsol": -18.0, "LDA": -27.3, "HSE06": -15.6, "methods_agree_on_the_sign": "yes"}, "the best-oriented polar phase's energy over that of the polar phase in the film's named orientation, in meV per formula unit": {"r²SCAN+rVV10": -24.6, "r²SCAN": -23.4, "PBEsol": -23.3, "LDA": -25.2, "HSE06": -21.6, "methods_agree_on_the_sign": "yes"}, "the polar phase's gap, in eV": {"r²SCAN+rVV10": 0.05, "r²SCAN": 0.04, "PBEsol": 0.03, "LDA": 0.04, "HSE06": 0.05, "methods_agree_on_the_sign": "too close to tell"}, "the polar phase's last filled and first empty levels, in eV": {"HSE06": [0.02, 0.07]}}, "phases": {"polar orthorhombic (Pca2₁)": {"search": "PET-MAD relaxed 17 starts, of which 17 kept this phase, and r²SCAN+rVV10 refined 1.", "r²SCAN+rVV10": {"a_b_c_A": [5.167, 4.963, 5.173], "angles_deg": [89.9, 90.1, 90.0], "volume_per_cation_site_A3": 33.17, "by_element": {"Ca": {"coordination": 5.9, "bond_A": 2.279, "bader_charge_e": 1.57}, "Zr": {"coordination": 6.7, "bond_A": 2.128, "bader_charge_e": 2.68}, "O": {"coordination": 3.4, "bond_A": 2.128, "bader_charge_e": -1.34}}, "mean_anion_shifts_from_fluorite_A": {"tetragonal_along_a": 0.334, "polar_along_c": 0.291, "antipolar_along_c": 0.287}, "mean_stress_in_the_plane_GPa": -9.4, "rms_shift_from_the_pure_phase_A": 0.09}, "r²SCAN": {"a_b_c_A": [5.182, 4.974, 5.185], "angles_deg": [89.9, 90.1, 90.0]}, "PBEsol": {"a_b_c_A": [5.154, 4.953, 5.162], "angles_deg": [89.9, 90.1, 90.0]}, "LDA": {"a_b_c_A": [5.11, 4.92, 5.126], "angles_deg": [89.9, 90.2, 90.0]}, "gap_eV": {"r²SCAN+rVV10": 3.93, "r²SCAN": 3.99, "PBEsol": 3.52, "LDA": 3.5, "HSE06": 5.07}, "lowest_sites_found": [{"what": "anion vacancy", "bonded_sites": ["Ca", "Zr", "Zr"], "nearest_dopant_A": 2.0}]}, "monoclinic (P2₁/c)": {"search": "PET-MAD relaxed 20 starts, of which 20 kept this phase, and r²SCAN+rVV10 refined 2.", "r²SCAN+rVV10": {"a_b_c_A": [5.167, 4.963, 5.376], "angles_deg": [97.8, 90.0, 90.0], "volume_per_cation_site_A3": 34.15, "by_element": {"Ca": {"coordination": 5.8, "bond_A": 2.254, "bader_charge_e": 1.56}, "Zr": {"coordination": 6.6, "bond_A": 2.12, "bader_charge_e": 2.67}, "O": {"coordination": 3.4, "bond_A": 2.122, "bader_charge_e": -1.34}}, "mean_stress_in_the_plane_GPa": -9.5}, "r²SCAN": {"a_b_c_A": [5.182, 4.974, 5.41], "angles_deg": [98.0, 90.0, 90.0]}, "PBEsol": {"a_b_c_A": [5.154, 4.953, 5.383], "angles_deg": [98.2, 90.0, 90.0]}, "LDA": {"a_b_c_A": [5.11, 4.92, 5.336], "angles_deg": [98.2, 90.0, 90.0]}, "gap_eV": {"r²SCAN+rVV10": 4.13, "r²SCAN": 4.21, "PBEsol": 3.67, "LDA": 3.64, "HSE06": 5.26}, "last_filled_and_first_empty_levels'_shifts_from_the_polar_phase_eV": {"HSE06": [-0.12, 0.08]}, "lowest_sites_found": [{"what": "anion vacancy", "bonded_sites": ["Ca", "Zr", "Zr"], "nearest_dopant_A": 2.0}]}, "antipolar orthorhombic (Pbca)": {"search": "PET-MAD relaxed 18 starts, of which 18 kept this phase, and r²SCAN+rVV10 refined 1.", "r²SCAN+rVV10": {"a_b_c_A": [5.167, 4.963, 5.276], "angles_deg": [89.8, 89.9, 90.0], "volume_per_cation_site_A3": 33.83, "by_element": {"Ca": {"coordination": 6.0, "bond_A": 2.307, "bader_charge_e": 1.58}, "Zr": {"coordination": 6.7, "bond_A": 2.145, "bader_charge_e": 2.68}, "O": {"coordination": 3.4, "bond_A": 2.145, "bader_charge_e": -1.35}}, "mean_stress_in_the_plane_GPa": -0.1}, "r²SCAN": {"a_b_c_A": [5.182, 4.974, 5.286], "angles_deg": [89.8, 89.9, 90.0]}, "PBEsol": {"a_b_c_A": [5.154, 4.953, 5.263], "angles_deg": [89.8, 89.9, 90.0]}, "LDA": {"a_b_c_A": [5.11, 4.92, 5.225], "angles_deg": [89.8, 89.9, 90.0]}, "gap_eV": {"r²SCAN+rVV10": 4.1, "r²SCAN": 4.18, "PBEsol": 3.67, "LDA": 3.62, "HSE06": 5.24}, "last_filled_and_first_empty_levels'_shifts_from_the_polar_phase_eV": {"HSE06": [-0.14, 0.04]}, "lowest_sites_found": [{"what": "anion vacancy", "bonded_sites": ["Ca", "Zr", "Zr"], "nearest_dopant_A": 2.0}]}, "tetragonal (P4₂/nmc)": {"search": "PET-MAD relaxed 18 starts, of which 18 kept this phase, and r²SCAN+rVV10 refined 2.", "r²SCAN+rVV10": {"a_b_c_A": [5.167, 4.963, 5.129], "angles_deg": [89.6, 90.1, 90.0], "volume_per_cation_site_A3": 32.89, "by_element": {"Ca": {"coordination": 6.8, "bond_A": 2.297, "bader_charge_e": 1.57}, "Zr": {"coordination": 6.8, "bond_A": 2.148, "bader_charge_e": 2.69}, "O": {"coordination": 3.5, "bond_A": 2.151, "bader_charge_e": -1.35}}, "mean_stress_in_the_plane_GPa": -7.3, "rms_shift_from_the_pure_phase_A": 0.1, "share_of_Hf_and_Zr_with_eight_bonds_of_those_that_vacancies_allow": 1}, "r²SCAN": {"a_b_c_A": [5.182, 4.974, 5.142], "angles_deg": [89.6, 90.1, 90.0]}, "PBEsol": {"a_b_c_A": [5.154, 4.953, 5.115], "angles_deg": [89.6, 90.1, 90.0]}, "LDA": {"a_b_c_A": [5.11, 4.92, 5.071], "angles_deg": [89.6, 90.2, 90.0]}, "gap_eV": {"r²SCAN+rVV10": 4.35, "r²SCAN": 4.4, "PBEsol": 3.83, "LDA": 3.79, "HSE06": 5.49}, "last_filled_and_first_empty_levels'_shifts_from_the_polar_phase_eV": {"HSE06": [-0.02, 0.41]}, "lowest_sites_found": [{"what": "anion vacancy", "bonded_sites": ["Ca", "Zr", "Zr", "Zr"], "nearest_dopant_A": 2.0}]}, "best-oriented polar": {"search": "PET-MAD relaxed 18 starts, of which 18 kept this phase, and r²SCAN+rVV10 refined 1.", "r²SCAN+rVV10": {"a_b_c_A": [5.167, 4.963, 5.296], "angles_deg": [89.9, 90.1, 90.0], "volume_per_cation_site_A3": 33.96, "by_element": {"Ca": {"coordination": 5.9, "bond_A": 2.298, "bader_charge_e": 1.58}, "Zr": {"coordination": 6.6, "bond_A": 2.141, "bader_charge_e": 2.68}, "O": {"coordination": 3.4, "bond_A": 2.142, "bader_charge_e": -1.35}}, "mean_stress_in_the_plane_GPa": -1.2}, "r²SCAN": {"a_b_c_A": [5.182, 4.974, 5.311], "angles_deg": [89.9, 90.1, 90.0]}, "PBEsol": {"a_b_c_A": [5.154, 4.953, 5.282], "angles_deg": [89.9, 90.1, 90.0]}, "LDA": {"a_b_c_A": [5.11, 4.92, 5.24], "angles_deg": [89.9, 90.1, 90.0]}, "gap_eV": {"r²SCAN+rVV10": 3.93, "r²SCAN": 3.99, "PBEsol": 3.53, "LDA": 3.5, "HSE06": 5.07}, "last_filled_and_first_empty_levels'_shifts_from_the_polar_phase_eV": {"HSE06": [-0.05, -0.05]}}, "non-polar orthorhombic (Pbcn)": {"not_found": "It wasn't found without stress, so it wasn't tried as a film."}}, "r²SCAN+rVV10_structure_of_the_polar_phase": {"cell_A": [[10.335, 0.0, 0.0], [0.0, 9.927, 0.0], [-0.022, 0.017, 10.345]], "fractional_positions": {"Ca": "0.0111 0.0058 0.0071", "Zr": "0.0179 0.0103 0.4968; 0.9859 0.2405 0.2474; 0.9859 0.2395 0.7496; 0.0149 0.5142 0.0016; 0.0178 0.5064 0.4972; 0.9849 0.7408 0.2539; 0.9910 0.7347 0.7339; 0.2340 0.0117 0.2507; 0.2318 0.0103 0.7511; 0.2624 0.2380 0.9984; 0.2668 0.2400 0.4996; 0.2345 0.5106 0.2484; 0.2350 0.5071 0.7517; 0.2666 0.7438 0.9980; 0.2693 0.7425 0.4999; 0.5178 0.0116 0.9990; 0.5177 0.0111 0.4992; 0.4833 0.2411 0.2493; 0.4842 0.2395 0.7489; 0.5106 0.5053 0.0012; 0.5169 0.5090 0.5020; 0.4822 0.7417 0.2514; 0.4846 0.7416 0.7497; 0.7366 0.0142 0.2465; 0.7374 0.0123 0.7468; 0.7681 0.2409 0.9986; 0.7679 0.2409 0.4992; 0.7345 0.5065 0.2535; 0.7359 0.5089 0.7554; 0.7483 0.7375 0.0117; 0.7643 0.7419 0.5021", "O": "0.1340 0.1506 0.1290; 0.1205 0.1494 0.3760; 0.1315 0.1457 0.6229; 0.1256 0.1559 0.8698; 0.0644 0.4168 0.1814; 0.1862 0.4117 0.4305; 0.0671 0.4122 0.6799; 0.1856 0.4167 0.9370; 0.1299 0.6533 0.1239; 0.1207 0.6468 0.3754; 0.1345 0.6447 0.6220; 0.1137 0.6469 0.8721; 0.0677 0.9131 0.2079; 0.1903 0.9159 0.4406; 0.0630 0.9126 0.6824; 0.1794 0.9006 0.9203; 0.3833 0.1035 0.1234; 0.3707 0.1045 0.3753; 0.3827 0.1036 0.6248; 0.3702 0.1006 0.8751; 0.3160 0.3398 0.1831; 0.4368 0.3382 0.4343; 0.3164 0.3386 0.6822; 0.4340 0.3367 0.9302; 0.3808 0.6041 0.1265; 0.3695 0.6039 0.3758; 0.3832 0.6035 0.6263; 0.3662 0.6055 0.8758; 0.3185 0.8417 0.1791; 0.4369 0.8400 0.4299; 0.3171 0.8385 0.6817; 0.4403 0.8390 0.9325; 0.6300 0.1484 0.1237; 0.6207 0.1468 0.3732; 0.6319 0.1482 0.6235; 0.6187 0.1460 0.8745; 0.5650 0.4109 0.1832; 0.6852 0.4119 0.4331; 0.5679 0.4131 0.6865; 0.6862 0.4168 0.9358; 0.6269 0.6425 0.1313; 0.6180 0.6476 0.3787; 0.6346 0.6457 0.6299; 0.6129 0.6443 0.8793; 0.5743 0.9058 0.1746; 0.6870 0.9118 0.4286; 0.5684 0.9111 0.6796; 0.7011 0.9131 0.9299; 0.8749 0.1142 0.1295; 0.8710 0.1034 0.3748; 0.8827 0.1047 0.6222; 0.8659 0.1121 0.8694; 0.8176 0.3444 0.1789; 0.9347 0.3392 0.4288; 0.8153 0.3413 0.6791; 0.9299 0.3526 0.9224; 0.8773 0.6064 0.1261; 0.8677 0.6052 0.3768; 0.8830 0.6002 0.6254; 0.8699 0.6420 0.8802; 0.8272 0.8483 0.1658; 0.9362 0.8347 0.4388; 0.8198 0.8393 0.6849"}}, "run_times": ["one phase's search with PET-MAD, and its r²SCAN+rVV10 relaxations in our DFT code, 10 runs (95 atoms): 512 to 3,017 s each on 4 vCPUs (AMD EPYC).", "tighter r²SCAN+rVV10 relaxations of the phases in our DFT code, 6 runs (95 atoms): 38 to 114 s each on 8 vCPUs (AMD EPYC, Intel Xeon).", "one phase's r²SCAN+rVV10 relaxations in our DFT code as a clamped film, with starts and steps from PET-MAD, 5 runs (95 atoms): 147 to 306 s each on 8 vCPUs (AMD EPYC, Intel Xeon).", "r²SCAN+rVV10 single points in our DFT code, with a search for lower electronic states and Bader charges (95 atoms): 1,421 s on 8 vCPUs (Intel Xeon).", "the phases, bands and saddle relaxed again in r²SCAN, in our DFT code, with steps from PET-MAD (95 atoms): 2,956 s on 8 vCPUs (Intel Xeon).", "tighter r²SCAN relaxations of the phases in our DFT code (95 atoms): 228 s on 8 vCPUs (Intel Xeon).", "r²SCAN single points in our DFT code, with a search for lower electronic states (95 atoms): 724 s on 8 vCPUs (Intel Xeon).", "the phases, bands and saddle relaxed again in PBEsol, in our DFT code, with steps from PET-MAD (95 atoms): 2,836 s on 8 vCPUs (Intel Xeon).", "tighter PBEsol relaxations of the phases in our DFT code (95 atoms): 149 s on 8 vCPUs (Intel Xeon).", "PBEsol single points in our DFT code, with a search for lower electronic states (95 atoms): 186 s on 8 vCPUs (Intel Xeon).", "the phases, bands and saddle relaxed again in LDA, in our DFT code, with steps from PET-MAD (95 atoms): 2,680 s on 8 vCPUs (Intel Xeon).", "tighter LDA relaxations of the phases in our DFT code (95 atoms): 215 s on 8 vCPUs (Intel Xeon).", "LDA single points in our DFT code, with a search for lower electronic states (95 atoms): 175 s on 8 vCPUs (Intel Xeon).", "HSE06 single points in our DFT code, with a search for lower electronic states (95 atoms): 3,098 s on 16 vCPUs (AMD EPYC)."]}